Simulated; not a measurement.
{"formula": "Cr3Te4", "space_group": "C2/m", "property": "electric field gradients and quadrupole couplings", "method": {"name": "r²SCAN+rVV10", "program": "dft", "known_error": "In our tests on 74 crystals, none a known magnet or with a U, 83 quadrupole couplings lay typically 10% from the measured ones, but small ones can be far off, and in four salts with nearly degenerate d orbitals Fe's Mössbauer splittings were mostly 1.6 to 3 times too large."}, "notes": ["The gradients are for atoms at rest. Vzz is the tensor's principal value of largest size. A coupling is the size of eQVzz/h, for the isotope's tabulated quadrupole moment Q (Stone, IAEA, INDC(NDS)-0833, 2021). A site's number counts its element's sites in the structure's order.", "Spin–orbit coupling is left out, which can move the gradients at and beside Te. In our tests it moved some heavy elements' by next to nothing, and Bi's in Bi₂Se₃ by over half.", "The gradients are those of the magnetic state, whose order, uneven filling of the orbitals or slight distortion can give a site a gradient or an asymmetry that the structure's symmetry forbids. Where it makes a site's atoms differ, the largest is given. An NQR line leaves out the hyperfine field of that order, which would split it.", "The remaining notes are on the crystal's structure and ground state.", "r²SCAN+rVV10 can give a metal moments that are too large, or that the real one lacks, and can choose the wrong order.", "r²SCAN's large moments on Cr made several metals' volumes over 5% too large in our tests."], "caution": "Some of these results are doubtful; see the notes after them.", "structure": {"cell": {"a": 14.121, "b": 3.978, "c": 6.935, "beta": 118.01}, "sites": [["Cr", "2a", 0, 0, 0], ["Cr", "4i", 0.2591, 0, 0.2777], ["Te", "4i", 0.1209, 0, 0.4532], ["Te", "4i", 0.367, 0, 0.0268]], "relaxed_in": "r²SCAN+rVV10", "starting_structure": "a calculated one from the Materials Project"}, "values": {"sites": {"Cr1": {"Vzz_1e21_V_per_m2": -1.12, "asymmetry": 0.38, "Vzz_axis": "at 16° to its shortest bond (to Te)", "isotope": "53Cr", "quadrupole_coupling_size_MHz": 4.05, "highest_NQR_line_MHz": 2.07}, "Cr2": {"Vzz_1e21_V_per_m2": 0.4, "asymmetry": 0.19, "Vzz_axis": "at 55° to its shortest bond (to Te)", "isotope": "53Cr", "quadrupole_coupling_size_MHz": 1.45, "highest_NQR_line_MHz": 0.73}, "Te1": {"Vzz_1e21_V_per_m2": 5.94, "asymmetry": 0.31}, "Te2": {"Vzz_1e21_V_per_m2": -8.48, "asymmetry": 0.42}}}, "ground_state": {"method": "r²SCAN+rVV10", "program": "dft", "energy_above_hull_meV_per_atom": 0, "magnetic_order": "ferromagnetic"}, "notes_on_the_results": {"notes": ["By Löwdin's projections, Cr1's d orbitals hold 4.91 electrons, and dxy + dx²−y² − (dxz + dyz)/2 − dz² is −0.04, with z along the axis of Vzz; Cr2's d orbitals hold 4.88 electrons, and dxy + dx²−y² − (dxz + dyz)/2 − dz² is +0.02, with z along the axis of Vzz. These counts move charge from anions to cations, so they compare only between sites with like neighbours, and to about 0.03 electron. A positive imbalance makes Vzz more positive, but uneven p orbitals, which aren't counted, often outweigh it.", "At Te1 and Te2, a coarser mesh of k-points may change the gradient by up to a quarter, or by 0.04 × 10²¹ V/m² where it is small."]}, "run_times": {"this_property": ["r²SCAN+rVV10 single point with electric field gradients, 2 runs (7 atoms, spin-polarised): 70 s (1,152 k-points) and 2.7 min (2,916 k-points) on 16 vCPUs (AMD EPYC).", "r²SCAN+rVV10 single point (7 atoms, 512 k-points, spin-polarised): 51 s on 16 vCPUs (AMD EPYC).", "Together these used 75 vCPU-minutes."]}}